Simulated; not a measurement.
{"formula": "Hf2Ru3Sb2", "space_group": "R3m", "property": "surface energy and band edges", "of": {"face": "(1 0 -1 1)", "terminations": ["Sb, with Ru at 0.49 Å, Hf at 0.96 Å, Ru at 1.45 Å, Sb at 1.94 Å and Ru at 2.42 Å beneath it as cut", "Hf, with Ru at 0.48 Å, Sb at 0.96 Å, Ru at 1.45 Å, Hf at 1.94 Å and Ru at 2.41 Å beneath it as cut"]}, "method": {"name": "r²SCAN on a slab, with HSE06 for the band edges that are marked so", "program": "dft", "known_error": "In our tests on ten faces, ionisation energies were on average 0.4 eV off in HSE06 and 0.8 in r²SCAN, and up to 1.1 and 1.7 too low (MgO), and seven faces' affinities 0.3 and 0.4 eV off on average, and up to 0.9 and 1.2; the surface energy is untested."}, "notes": ["The band edges given are the crystal's own.", "The surface stress is rough: in our test on one face of a metal, it went from 0.8 to 1.9 N/m with the mesh and the thickness.", "The slab's two sides differ, so its energy and stress are their means, and any pair of numbers is in the order of the terminations.", "The slab is bare and stoichiometric. A learned potential (PET-OMat) chose its cut and starting positions, from which r²SCAN relaxed it, with its middle held. A reconstruction may have been missed.", "The values leave out spin–orbit coupling."], "caution": "Some of these results are doubtful; see the notes after them.", "values": {"mean_surface_energy_J_per_m2": 2.01, "ionisation_energy_eV": [4.23, 3.18], "electron_affinity_eV": [3.51, 2.47], "ionisation_energy_hse06_eV": [4.31, 3.25], "electron_affinity_hse06_eV": [3.22, 2.16], "work_function_eV": [4.35, 3.3], "mean_tensile_surface_stress_averaged_over_directions_N_per_m": 1.8, "outer_atoms_move_out_from_slab_middle_A": [{"Sb": 0.03}, {"Hf": -0.12}]}, "structure": {"cell": {"a": 4.481, "c": 21.853}, "sites": [["Hf", "3a", 0, 0, 0], ["Hf", "3a", 0, 0, 0.4928], ["Ru", "3a", 0, 0, 0.1245], ["Ru", "3a", 0, 0, 0.6189], ["Ru", "3a", 0, 0, 0.8731], ["Sb", "3a", 0, 0, 0.2517], ["Sb", "3a", 0, 0, 0.7433]], "relaxed_in": "r²SCAN", "starting_structure": "a calculated one from the Open Quantum Materials Database", "slab": {"atoms": 42, "thickness_A": 22.9, "surface_cell": {"a": 4.48, "b": 7.73, "gamma": 106.8}}}, "ground_state": {"method": "r²SCAN", "program": "dft", "energy_above_hull_meV_per_atom": 0, "magnetic_order": "none"}, "notes_on_the_results": {"notes": ["The slab has no gap, because its faces have states of their own or charge passes between them. Moments or a larger reconstruction could open a gap and lower the energy.", "In the slab's middle the Fermi level lies 0.1 eV under the crystal's gap. In a thick crystal, charge would pass between the face and the inside and bend the bands, so the ionisation energy and the affinity may be too low by about as much.", "The band edges in HSE06 rest on its gap for the crystal, of 1.09 eV. In our tests on eight semiconductors of Ru or Ir, HSE06's gaps were 0.3 eV wider than measured on average, and r²SCAN's were the nearer in six.", "HSE06 was run on a mesh that is coarse for a slab with no gap, so its band edges are less sure.", "The cut breaks 15.1 Hf–Sb (3.08 to 3.28 Å), 12.1 Hf–Ru (2.70 to 2.79 Å) and 12.1 Ru–Sb (2.69 to 2.79 Å) bonds per nm², besides 6.0 Ru–Ru (3.11 to 3.15 Å) contacts, for the two new faces together.", "The remaining notes are on the crystal's structure and ground state.", "Without spin–orbit coupling, a narrow gap in r²SCAN of a compound of Sb, Te, Hg or Tl can be too wide as well as too narrow."]}, "run_times": {"this_property": ["The learned potential PET-OMat, first guess at the structure, which DFT may not use (7 atoms): 12 s on 4 vCPUs (AMD EPYC).", "The learned potential PET-OMat, screening and relaxations of candidate slabs, 4 runs (at most 128 atoms): from 38 s (1 face) to 2.0 min (14 faces) on 16 vCPUs, summing to 4.8 min.", "r²SCAN single point, 11 runs: from 17 s (7 atoms, 245 k-points) to 2.9 min (7 atoms, 1,794 k-points) on 4 vCPUs, summing to 14 min.", "r²SCAN single point, 26 runs: from 18 s (28 atoms, 15 k-points, cell with vacuum) to 5.3 min (42 atoms, 78 k-points, cell with vacuum) on 16 vCPUs, summing to 56 min.", "r²SCAN relaxation in a fixed cell, 15 runs (cell with vacuum): from 23 s (28 atoms, 15 k-points, 6 steps) to 6.8 min (84 atoms, 25 k-points, 5 steps) on 16 vCPUs, summing to 37 min.", "HSE06 single point with band energies (7 atoms, 108 k-points, bands at 5 k-points): 21 s on 16 vCPUs (AMD EPYC).", "r²SCAN single point with band energies, 2 runs (7 atoms, bands at 1 k-point): 7 s (108 k-points) and 10 s (196 k-points) on 4 vCPUs (AMD EPYC).", "HSE06 single point, 5 runs (cell with vacuum): from 2.4 min (28 atoms, 15 k-points) to 9.1 min (56 atoms, 9 k-points) on 16 vCPUs, summing to 21 min.", "Together these used 33 vCPU-hours.", "These runs were for 6 cuts of its faces together."]}}